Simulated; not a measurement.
{"formula": "HgO", "space_group": "Pnma", "property": "lattice thermal conductivity", "of": {"temperature_K": 300}, "method": {"name": "the phonons' Boltzmann equation with three-phonon, four-phonon and isotope scattering, and wave-like tunnelling between branches, on forces from r²SCAN+rVV10", "program": "The DFT code, phono3py 4.13 and FourPhonon 1.3, with our own scripts for the force constants", "known_error": "In our test of r²SCAN+rVV10 near 300 K on 14 crystals of layers or chains, and none of molecules, it was typically a factor of 1.4 from the measured value, and mostly too high."}, "notes": ["The conductivity is a mean over directions, for the perfect lattice as it is at 0 K, whether or not that survives to this temperature.", "The force constants were fitted to the forces in 140 randomly displaced supercells, with Born charges found by perturbation theory with r²SCAN.", "Across weak bonds the value is the least sure: in three layered crystals, other random supercells moved it by 11 to 24%, and the ratio of the best direction to the worst by up to 37%.", "The strongest bonds set the cubic forces' share, which says little of a loosely held atom.", "The carriers' medians are weighted by the heat that each mode carries, and that of the free path needn't be the product of the other two. These medians follow whichever modes still carry the heat, so more scattering can raise them.", "The carriers' speed along a direction is only its part that way, and the figures that name no direction are of the mean.", "Branches are counted from the lowest at each wavevector.", "The phonons' mesh has 1,215 wavevectors, and a listed mode's share of the heat is that of all its equivalent wavevectors together. The modes nearest Γ also stand for the longer waves that the mesh misses, so their shares, and those of the lowest frequencies, depend on the mesh. The four-phonon rates are sampled at random, so the lifetime and share of a mode that is scattered mostly that way can be far off.", "Tunnelling between branches is in the conductivity, and is left out of the shares of the heat and of the medians. Tunnelling isn't calculated again for any figure in grains, with one isotope or without four-phonon scattering.", "The grains' walls are taken to scatter every phonon.", "Wavevectors q are in the reciprocal axes of the conventional cell.", "The values leave out spin–orbit coupling.", "The remaining notes are on the crystal's structure and ground state.", "The gap in r²SCAN+rVV10 is typically 20 to 30% too narrow, by our tests."], "structure": {"cell": {"a": 6.642, "b": 5.484, "c": 3.519}, "sites": [["Hg", "4c", 0.1146, 0.25, 0.249], ["O", "4c", 0.3636, 0.25, 0.5857]], "relaxed_in": "r²SCAN+rVV10", "starting_structure": "a measured one from the Crystallography Open Database"}, "values": {"conductivity_W_per_m_K": 4.6, "conductivity_by_axis_W_per_m_K": {"a": 10, "b": 1.5, "c": 2.1}, "isotopically_pure_conductivity_W_per_m_K": 4.6, "conductivity_in_100_nm_grains_W_per_m_K": 4.0, "lattice_thermal_diffusivity_mm2_per_s": 2.1, "isochoric_heat_capacity_MJ_per_m3_K": 2.22, "heat_carriers": {"median_free_path_nm": 9.0, "median_speed_km_per_s": 2.0, "median_lifetime_ps": 4.6, "percent_of_heat_capacity_that_carries_half_the_heat": 8.9}, "heat_carriers_along_the_best_direction": {"median_speed_km_per_s": 2.1, "median_lifetime_ps": 3.9, "percent_of_heat_capacity_that_carries_half_the_heat": 6.2}, "heat_carriers_along_the_worst_direction": {"median_speed_km_per_s": 0.92, "median_lifetime_ps": 6.8, "percent_of_heat_capacity_that_carries_half_the_heat": 2.0}, "frequency_below_which_heat_is_carried_cm-1": {"50%": 61, "90%": 219}, "percent_of_heat_by_frequency_cm-1": {"0 to 50": 43, "50 to 100": 27, "100 to 150": 15, "150 to 200": 2, "200 to 250": 3, "250 to 300": 0, "300 to 350": 0, "350 to 400": 1, "400 to 450": 2, "450 to 500": 2, "over 500": 3}, "percent_of_heat_by_branch": {"1": 12, "2": 12, "3": 15, "4": 6, "5": 5, "6": 3, "7 to 24": 47}, "modes_that_carry_the_most_heat": [{"branch": 3, "at": "q = (1/9, 0, 0)", "equivalent_wavevectors": 2, "frequency_cm-1": 19, "speed_km_per_s": 3.4, "lifetime_ps": 76, "percent_of_heat": 1.8}, {"branch": 3, "at": "q = (1/9, 1/9, 1/15)", "equivalent_wavevectors": 8, "frequency_cm-1": 27, "speed_km_per_s": 2.6, "lifetime_ps": 26, "percent_of_heat": 1.3}, {"branch": 3, "at": "q = (1/9, 1/9, 0)", "equivalent_wavevectors": 4, "frequency_cm-1": 23, "speed_km_per_s": 2.9, "lifetime_ps": 34, "percent_of_heat": 1.2}, {"branch": 3, "at": "q = (1/9, 0, 1/15)", "equivalent_wavevectors": 4, "frequency_cm-1": 24, "speed_km_per_s": 2.9, "lifetime_ps": 29, "percent_of_heat": 0.9}, {"branch": 3, "at": "q = (0, 0, 1/15)", "equivalent_wavevectors": 2, "frequency_cm-1": 16, "speed_km_per_s": 2.5, "lifetime_ps": 53, "percent_of_heat": 0.8}, {"branch": 3, "at": "q = (0, 1/9, 1/15)", "equivalent_wavevectors": 4, "frequency_cm-1": 21, "speed_km_per_s": 2.2, "lifetime_ps": 31, "percent_of_heat": 0.7}, {"branch": 1, "at": "q = (1/9, 0, 0)", "equivalent_wavevectors": 2, "frequency_cm-1": 7, "speed_km_per_s": 1.2, "lifetime_ps": 200, "percent_of_heat": 0.6}, {"branch": 2, "at": "q = (1/9, 0, 1/15)", "equivalent_wavevectors": 4, "frequency_cm-1": 12, "speed_km_per_s": 1.4, "lifetime_ps": 64, "percent_of_heat": 0.5}], "heat_capacity_weighted_anharmonic_linewidth_percent_of_frequency": 3.9, "cubic_forces_at_classical_thermal_displacements_percent_of_harmonic": 19, "four_phonon_percent_of_heat_carrying_phonons_scattering": 18, "tunnelling_percent_of_conductivity": 3}, "ground_state": {"method": "r²SCAN+rVV10", "program": "dft", "energy_above_hull_meV_per_atom": 0, "magnetic_order": "none"}, "notes_on_the_results": {"notes": ["The conductivity would be 28% higher without four-phonon scattering, and 8% lower in the relaxation-time approximation.", "Our own correction for the longest sound waves, which phono3py's mesh samples poorly, gives 4% of the conductivity.", "A separate calculation of its harmonic spectrum, by frozen waves, found no imaginary mode at its own wavevectors."]}, "run_times": {"this_property": ["Drawing of randomly displaced supercells: 1 s on 4 vCPUs (AMD EPYC).", "r²SCAN+rVV10 single point, 104 runs: from 7 s (40 atoms, 2×2×2 k-mesh) to 23 s (40 atoms, 10 k-points) on 16 vCPUs, summing to 20 min.", "r²SCAN+rVV10 single point, 40 runs: from 13 s (24 atoms, 18 k-points) to 26 s (24 atoms, 20 k-points) on 4 vCPUs (AMD EPYC), summing to 12 min.", "r²SCAN DFPT permittivity and Born charges with their ground state (8 atoms, 120 k-points, further k-points of its own for the field's response): 17 s on 16 vCPUs (AMD EPYC).", "phono3py and FourPhonon, phonon Boltzmann transport with three-phonon scattering and randomly sampled four-phonon processes, after a fit of force constants to given forces (8 atoms, 1,215 three-phonon q-points): 3.8 min on 16 vCPUs (AMD EPYC).", "Together these used 7.1 vCPU-hours."]}}